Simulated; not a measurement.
{"formula": "Rb2NaYCl6", "space_group": "P2_1/c", "property": "spin–orbit splittings at the band edges", "method": {"name": "r²SCAN with spin–orbit coupling", "program": "dft", "known_error": "In our tests on 11 semiconductors with no atom heavier than tellurium, r²SCAN's split-off energies were typically 5% under the measured ones (in Carrier and Wei, arXiv:cond-mat/0403409), while its gaps are usually too narrow, and its spin splittings have had only one test against measurement (Sakano et al., arXiv:1205.3005)."}, "notes": ["The bands, and so the gap, were made self-consistent with spin–orbit coupling, with no atom moved.", "The crystal has an inversion, which with time reversal keeps every level twofold, so no band's spins are split.", "Coordinates of k are in the reciprocal axes of the conventional cell.", "The remaining notes are on the crystal's structure and ground state.", "The gap of a halide in r²SCAN+rVV10 is typically 25 to 35% too narrow, by our tests."], "caution": "The crystal's structure or ground state is in some doubt; see the notes after the results.", "structure": {"cell": {"a": 7.32, "b": 7.499, "c": 12.782, "beta": 124.66}, "sites": [["Rb", "4e", 0.2359, 0.0519, 0.7497], ["Na", "2a", 0, 0, 0], ["Y", "2d", 0.5, 0, 0.5], ["Cl", "4e", 0.1751, 0.2003, 0.4654], ["Cl", "4e", 0.2685, 0.7115, 0.467], ["Cl", "4e", 0.3209, 0.009, 0.2546]], "relaxed_in": "r²SCAN+rVV10", "starting_structure": "a calculated one from the Alexandria database"}, "values": {"r²SCAN_gap_without_the_coupling_eV": 5.81, "r²SCAN_gap_with_the_coupling_eV": 5.8, "valence_top_at": "zone-boundary point k = (0.5, 0.5, −0.5)", "conduction_bottom_at": "Γ", "valence_spin_splitting_meV": 0, "valence_spin_splitting_coefficient_α_eV_Å": 0, "conduction_spin_splitting_meV": 0, "conduction_spin_splitting_coefficient_α_eV_Å": 0}, "ground_state": {"method": "r²SCAN+rVV10", "program": "dft", "energy_above_hull_meV_per_atom": 0, "magnetic_order": "none"}, "notes_on_the_results": {"notes": ["Without the coupling, neither edge is a threefold level that lies clear of the other bands, so no split-off energy is given.", "The remaining notes are on the crystal's structure and ground state.", "Learned potentials relaxed some other structures of this formula and put them higher, and DFT didn't calculate them, so one may still be lower."]}, "run_times": {"this_property": ["r²SCAN single point (20 atoms, 24 k-points): 18 s on 4 vCPUs (Intel Xeon).", "r²SCAN single point (20 atoms, 72 k-points): 11 s on 16 vCPUs (Intel Xeon).", "r²SCAN single point with band energies, 2 runs (20 atoms, 24 k-points): 8 s (bands at 26 k-points) and 22 s (bands at 54 k-points) on 16 vCPUs (Intel Xeon).", "r²SCAN+SOC single point with band energies (20 atoms, 24 k-points, with a search for the band edges over many further k-points): 43 s on 16 vCPUs (Intel Xeon).", "Together these used 24 vCPU-minutes."]}}